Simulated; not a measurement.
{"formula": "ScPd5Ga2", "space_group": "I4/mmm", "property": "orbital make-up of the electronic states", "method": {"name": "r²SCAN, with Löwdin's projections of the states", "program": "our DFT code", "known_error": "In our tests on 61 crystals, our DFT code and VASP agreed within 0.05 eV on a centre and 1 point on a share nine times in ten, but another choice of orbitals often changes a share by 10 to 60% of itself, and typically moves a centre by 0.1 eV, or by 0.3 for an early metal's d and 0.7 for a metal's p."}, "notes": ["Our DFT code projects the states on free atoms' orbitals, made orthogonal by Löwdin's method, and our own script averages over energy, so counts and shares are approximate.", "A shell's centre is the mean energy of the middle 80% of its filled states, over all its element's atoms, and its marks are the means around their 10% and 90% points. Its count includes its share of the bonds, so a formally empty shell has one too.", "Energies are from the Fermi level, and states are counted down to −12 eV, or −17 for Sc 3d, Ga 4s and Ga 4p. A shell may have gaps between its marks, so its centre is a mean and needn't be a level. Weight in a distant band can pull a mark far out, and the centre too.", "Densities of states are of both spins, and are converged to about 5%, except beside narrow peaks and in dips. Those at the Fermi level are averaged over about 0.1 eV, so beside a steep edge they take in its tail.", "The rest of the states lies in shells that aren't named, such as most elements' outer s, or in no orbital, as between the atoms. Most metals' empty p shells aren't projected on, so their neighbours' counts and shares take in part of that weight.", "The d shell of Sc is wide enough to take in part of the neighbours' states, so its weight in the filled states and at the Fermi level can be too high."], "structure": {"cell": {"a": 4.046, "c": 14.72}, "sites": [["Sc", "2a", 0, 0, 0], ["Pd", "2b", 0, 0, 0.5], ["Pd", "8g", 0, 0.5, 0.1379], ["Ga", "4e", 0, 0, 0.2542]], "relaxed_in": "r²SCAN", "starting_structure": "a calculated one, made by putting other elements into a structure from the Materials Project or the Crystallography Open Database and relaxing it with the learned potential PET-OMat"}, "values": {"filled_shells": {"Sc 3d": {"electrons_per_atom": 1.7, "centre_eV": -2.62, "lower_mark_eV": -4.8, "upper_mark_eV": -0.4}, "Pd 4d": {"electrons_per_atom": 9.3, "centre_eV": -3.34, "lower_mark_eV": -5.0, "upper_mark_eV": -1.7}, "Ga 4s": {"electrons_per_atom": 1.0, "centre_eV": -7.54, "lower_mark_eV": -10.3, "upper_mark_eV": -2.1}, "Ga 4p": {"electrons_per_atom": 2.2, "centre_eV": -4.33, "lower_mark_eV": -8.4, "upper_mark_eV": -0.7}}, "states_at_the_fermi_level_per_eV_per_atom": 0.23, "mean_states_per_eV_per_atom_in_ranges_from_the_fermi_level": {"−1.5 to 0 eV": 0.5, "−0.3 to 0 eV": 0.31, "0 to 0.3 eV": 0.21, "0 to 1.5 eV": 0.31}, "shares_at_the_fermi_level_percent": {"Pd 4d": 42, "Ga 4p": 26, "Sc 3d": 13, "Ga 4s": 3, "the rest": 16}, "states_at_the_fermi_level_per_eV_per_atom_of_its_element": {"Sc 3d": 0.24, "Pd 4d": 0.16, "Ga 4s": 0.029, "Ga 4p": 0.24}}, "ground_state": {"method": "r²SCAN", "program": "our DFT code", "energy_above_hull_meV_per_atom": 0, "magnetic_order": "none"}, "notes_on_the_results": {"notes": ["Within 1.5 eV of the Fermi level the density of states, per eV and atom and averaged over about 0.1 eV, is highest (1.06) at −1.35 eV. Within 1.5 eV of the Fermi level it is lowest (0.21) at +0.15 eV."]}, "run_times": {"this_property": ["Our DFT code, r²SCAN single point with density of states (8 atoms, 9×9×9 k-mesh, 17×17×17 k-mesh for the density of states): 19 s on 16 vCPUs (AMD EPYC)."]}}